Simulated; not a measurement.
{"formula": "RbGeSbS4", "space_group": "P2_1/c", "property": "relaxed structure and formation energy", "method": {"name": "r²SCAN+rVV10", "program": "dft"}, "notes": ["A learned potential took the relaxation's first steps, and DFT finished it. No distortion of lower symmetry was looked for, except any that an order of spins or orbitals brings, so the crystal may be unstable against one.", "The values with spin–orbit coupling rest on a further run, with no atom moved. All the others leave it out.", "The hull is built from a list of measured and predicted phases of these elements, in the same method. Most of those were relaxed by a learned potential and then loosely by DFT, which in a few left the potential's cell as it was.", "A label such as S1 counts that element's sites, in the structure's order.", "Our list of phases has no other structure of this formula, so none was compared.", "The gap in r²SCAN+rVV10 is typically 20 to 30% too narrow, by our tests."], "structure": {"cell": {"a": 6.421, "b": 6.984, "c": 18.498, "beta": 112.22}, "sites": [["Rb", "4e", 0.1594, 0.2263, 0.4596], ["Ge", "4e", 0.3248, 0.7052, 0.8492], ["Sb", "4e", 0.2592, 0.1727, 0.2177], ["S", "4e", 0.0932, 0.7272, 0.4098], ["S", "4e", 0.1051, 0.654, 0.7231], ["S", "4e", 0.4651, 0.0338, 0.1384], ["S", "4e", 0.4719, 0.5499, 0.1177]], "relaxed_in": "r²SCAN+rVV10", "before_relaxation": {"source": "a guess, made by putting other elements into another crystal's structure, and relaxing or resizing it with learned potentials", "space_group": "P2_1/c", "cell": {"a": 6.575, "b": 7.127, "c": 18.162, "beta": 108.9}, "sites": [["Rb", "4e", 0.1953, 0.2321, 0.4634], ["Ge", "4e", 0.307, 0.7237, 0.8447], ["Sb", "4e", 0.2608, 0.1541, 0.2181], ["S", "4e", 0.0796, 0.7155, 0.409], ["S", "4e", 0.108, 0.6668, 0.72], ["S", "4e", 0.4855, 0.0223, 0.1414], ["S", "4e", 0.4896, 0.5229, 0.1265]]}}, "values": {"formation_energy_eV_per_atom": -0.706, "energy_above_hull_meV_per_atom": 0, "cohesive_energy_eV_per_atom": 3.56, "band_gap_eV": 2.34, "gap_is_direct": false, "least_direct_gap_eV": 2.35, "density_g_per_cm3": 3.53, "volume_Å3_per_atom": 27.43, "magnetic_order": "none", "formation_energy_with_spin_orbit_eV_per_atom": -0.703, "band_gap_with_spin_orbit_eV": 2.25, "least_direct_gap_with_spin_orbit_eV": 2.27, "dimensions_of_bonding": 3, "is_polar": false, "nearest_neighbours_Å": {"Ge–S": 2.16, "Sb–S": 2.5, "Rb–S": 3.27}, "neighbours": {"Rb": "9 S at 3.27 to 4.12 Å and 2 Ge at 3.83 and 4.00 Å [1 more S at 4.30 Å]", "Ge": "4 S at 2.16 to 2.25 Å [GeS₄ tetrahedron, angles 104 to 119°]", "Sb": "5 S (3 at 2.50 to 2.61 and 2 at 3.00 to 3.17 Å) [1 more S at 3.61 Å]", "S1": "1 Ge at 2.22 Å, 1 Sb at 2.61 Å (Ge–S–Sb 95°) and 3 Rb (1 at 3.40, 1 at 3.59 and 1 at 3.60 Å)", "S2": "1 Ge at 2.25 Å, 2 Sb at 2.50 and 3.17 Å and 1 Rb at 3.27 Å", "S3": "1 Ge at 2.23 Å, 1 Sb at 2.51 Å (Ge–S–Sb 93°) and 2 Rb at 3.56 and 4.12 Å", "S4": "1 Ge at 2.16 Å, 1 Sb at 3.00 Å (Ge–S–Sb 84°) and 3 Rb (1 at 3.43, 1 at 3.44 and 1 at 3.95 Å)"}, "shortest_distances_of_other_pairs_Å": {"Ge–Sb": 3.45}, "lowest_mixture_of_other_formulas": [{"formula": "Rb2Ge2S5", "space_group": "C2/c", "share_of_atoms": 0.643, "formation_energy_eV_per_atom": -0.922, "structure_is_from": "the Materials Project"}, {"formula": "Sb2S3", "space_group": "Pnma", "share_of_atoms": 0.357, "formation_energy_eV_per_atom": -0.319, "structure_is_from": "the Materials Project"}], "energy_above_that_mixture_meV_per_atom": 0}, "notes_on_the_results": {"notes": ["Through its 4 S, Ge shares edges with 2 Sb, and a corner with 1 Sb. Through its 5 S, Sb shares edges with 2 Ge, and corners with 1 Ge and 2 Sb (Sb–S–Sb 136°). That count leaves out Rb.", "The formation energy is relative to bcc Rb, diamond Ge, rhombohedral Sb and orthorhombic S₈.", "No moments survive from a start with parallel spins.", "The band gap is indirect, from a point near k = (0.39, 0.1, −0.77) to a point near k = (0.44, 0, −0.79). At their nearest, the two edges' k-points lie 0.10 Å⁻¹ apart. The least direct gap lies at a point near k = (0.41, 0, −0.73). Here k is in the reciprocal axes of the conventional cell."], "on_the_method": {"known_error": "On compounds with a large volume per atom in our tests, it missed measured formation enthalpies by 0.06 eV per atom and volumes by 1.7% on average. Its competing phases and elements may have used any of our builds. Put on one zero, their energies agreed within 0.13 meV per atom in nine of ten, but about one magnetic run in fifty ended in another state."}}, "run_times": {"relaxation_and_ground_state": ["The learned potential PET-MAD, first guess at the structure, which DFT may not use (28 atoms): 9 s on 4 vCPUs (AMD EPYC).", "r²SCAN+rVV10 single point, 2 runs (28 atoms): 18 s (12 k-points, spin-polarised) and 27 s (60 k-points) on 16 vCPUs (Intel Xeon).", "r²SCAN+rVV10 single point (28 atoms, 12 k-points): 37 s on 4 vCPUs (Intel Xeon).", "r²SCAN+rVV10 relaxation (28 atoms, 12 k-points, 12 steps): 29 s on 16 vCPUs (Intel Xeon).", "r²SCAN+rVV10 single point with band energies, 3 runs (28 atoms, 12 k-points): from 21 s (bands at 28 k-points) to 41 s (bands at 58 k-points) on 16 vCPUs (Intel Xeon), summing to 84 s.", "r²SCAN+rVV10+SOC single point with band energies (28 atoms, 12 k-points, bands at 16 k-points): 37 s on 16 vCPUs (Intel Xeon).", "Together these used 55 vCPU-minutes."]}}